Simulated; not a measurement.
{"formula": "KTlUBr6", "space_group": "P-31c", "property": "magnetic ground state among collinear orders", "method": {"name": "r²SCAN+U (U = 1 eV on uranium)", "program": "dft", "known_error": "On oxides and halides of Ce and uranium we have tested it on only two measured magnets, which are too few to give its error."}, "notes": ["The moments are spins alone, and a site's is that within a sphere whose radius is about 0.4 of its atom's shortest bond.", "The values with spin–orbit coupling rest on a further run, with no atom moved and the spins started along c. All the others leave it out. A small change in an actinide's spin doesn't show that the coupling matters little.", "The moments on uranium are the spins alone, without the orbital moment, which opposes the spin and is usually as large or larger. The real moments on uranium, and their order, may be quite different, or they may vanish.", "In our tests on UO₂, CeO₂ and CeF₃, the gap in r²SCAN+U was about 1 to 3 eV too narrow (against the measured gaps in Chen and Kaltsoyannis, J. Phys. Chem. C 126, 11426, 2022; Lukens et al., Chemical Science, 2023; and Itoh et al., Journal of Luminescence, 2009).", "With spin–orbit coupling a gap in r²SCAN+U is usually too narrow, so it needn't be nearer the real one than the gap without."], "caution": "Some of these results are doubtful; see the notes after them.", "values": {"magnetic_order": "ferromagnetic", "kind_of_order_is_decided_in_this_method": false, "net_moment_μB_per_formula_unit": 2.0, "magnetisation_T": 0.064, "site_moments_μB": {"U": 1.97}, "with_spin_orbit": {"sizes_of_spin_moments_μB": {"U": 1.85}, "net_spin_moment_μB_per_formula_unit": 1.9}, "without_it_on_the_same_k_points": {"sizes_of_spin_moments_μB": {"U": 1.97}, "net_spin_moment_μB_per_formula_unit": 2.0}}, "structure": {"cell": {"a": 8.024, "c": 13.101}, "sites": [["K", "2b", 0, 0, 0], ["Tl", "2c", "1/3", "2/3", 0.25], ["U", "2d", "2/3", "1/3", 0.25], ["Br", "12i", 0.049, 0.383, 0.6263]], "relaxed_in": "r²SCAN+U (U = 1 eV on uranium)", "starting_structure": "a calculated one from the Alexandria database"}, "ground_state": {"method": "r²SCAN+U", "program": "dft", "energy_above_hull_meV_per_atom": 26}, "notes_on_the_results": {"notes": ["The magnetic order is undecided, since the lowest states are too close to rank with confidence. One of them has opposed spins and no net moment, and the values are for another. The spins lie 8.0 Å or more apart and hardly couple, so they would be paramagnetic at all but the lowest temperatures.", "This is the lowest state found from six collinear starts. With the full k-points, and relaxed only where that promised a gain, the best other state, in which the share of U–U pairs that are opposed is all at 8.02 Å, lies within 0.1 meV per U of it.", "The electrons with a U may settle in several states, and this is the lowest that a search found in this cell."]}}